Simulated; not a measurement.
{"formula": "SrLaAgTe3", "space_group": "Cmcm", "property": "large polarons", "method": {"name": "r²SCAN+rVV10, by Fröhlich's model and Feynman's solution of it, from the band masses, the Born charges and the vibrations at Γ, with the response to a field in r²SCAN", "program": "dft", "known_error": "In our tests on six simple semiconductors and halides, the electrons' coupling lay within 20% of the value that follows from measurements in five (listed by Devreese, arXiv:cond-mat/0004497) and was half of it in CuCl (whose measured phonon we took from memory), and holes, edges of d or f bands and compounds of Pb, Bi or Po weren't tested."}, "notes": ["Spin–orbit coupling is left out. Where an edge is made of the levels of Te, other than s levels, it can change that carrier's mass severalfold, and the other values change with the mass.", "Masses are in electron masses, at the polar phonons' energy from each band edge, and α is the Fröhlich coupling. The model leaves out short-range forces, which can trap a carrier whatever its α.", "Here k is in the reciprocal vectors of the cell that is given.", "The remaining notes are on the crystal's structure and ground state.", "r²SCAN+rVV10 puts Cu's and Ag's filled d levels too high, so such a compound's gap is typically 0.6 to 1.1 eV too narrow, and can close.", "With spin–orbit coupling a gap in r²SCAN+rVV10 is usually too narrow, so it needn't be nearer the real one than the gap without."], "caution": "Some of these results are doubtful; see the notes after them.", "structure": {"cell": {"a": 4.508, "b": 14.776, "c": 11.766}, "sites": [["Ag", "4c", 0, 0.4744, 0.25], ["Sr", "4c", 0, 0.7579, 0.25], ["La", "4a", 0, 0, 0], ["Te", "4c", 0, 0.0909, 0.25], ["Te", "8f", 0, 0.3536, 0.0668]], "relaxed_in": "r²SCAN+rVV10", "starting_structure": "a calculated one from the Alexandria database"}, "values": {"electron_frohlich_coupling": 1.81, "electron_polaron_binding_meV": 32, "electron_polaron_mass_m_e": 1.2, "hole_frohlich_coupling": 1.47, "hole_polaron_binding_meV": 26, "hole_polaron_mass_m_e": 0.78, "mean_longitudinal_polar_phonon_meV": 17}, "ground_state": {"method": "r²SCAN+rVV10", "program": "dft", "energy_above_hull_meV_per_atom": 15, "magnetic_order": "none"}, "notes_on_the_results": {"notes": ["ε∞ is 7.68 and ε₀ is 15.6, and 1/ε∞ − 1/ε₀, as a mean over directions, is 0.0658. The longitudinal polar modes that screen most lie between 12 and 20 meV.", "Electrons, at the zone-boundary point k = (0, 1, 0): the conductivity mass is 0.82, and α uses ⟨√m⟩² = 0.92. Summed over the polar modes, α is 1.81, and with a mean phonon of 17 meV the length √(ħ/2mω) is 15.4 Å. The polaron is bound by 32.1 meV, and its mass is 1.2. With the band's anisotropy, the coupling is taken to add to the polaron's mass as α = 2.06 would in a round band. By direction and band, the masses run from about 0.43 to 1.9 or more, so one mass stands for them only roughly.", "Holes, at Γ: the conductivity mass is 0.55, and α uses ⟨√m⟩² = 0.64. Summed over the polar modes, α is 1.47, and with a mean phonon of 18 meV the length √(ħ/2mω) is 18.3 Å. The polaron is bound by 26.5 meV, and its mass is 0.78. With the band's anisotropy, the coupling is taken to add to the polaron's mass as α = 1.88 would in a round band. By direction and band, the masses run from about 0.25 to 1.3 or more, so one mass stands for them only roughly.", "With so narrow a calculated gap, ε∞ and a light band's mass can be far off, and the polarons' values with them."]}, "run_times": {"this_property": ["r²SCAN+rVV10 finite-difference Γ-point phonons with their ground state (12 atoms, 48 k-points): 1.7 min on 16 vCPUs (AMD EPYC).", "r²SCAN DFPT permittivity and Born charges with their ground state (12 atoms, 48 k-points, further k-points of its own for the field's response): 70 s on 16 vCPUs (AMD EPYC).", "r²SCAN+rVV10 single point with band energies, 2 runs (12 atoms, 24 k-points, bands at 56 k-points): 11 to 14 s each on 16 vCPUs (AMD EPYC).", "Together these used 53 vCPU-minutes."]}}